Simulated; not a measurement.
{"material": "amorphous SiO₂/largely crystalline HfO₂ with an oxide layer of 75% Sm and 25% Rb", "family": "dipole layers between amorphous silica and largely crystalline hafnia", "design": {"dopant": "Rb", "codopant": "Sm", "share": 75}, "added_cations_1e14_per_cm2": {"Rb": 1.81, "Sm": 5.44}, "method": "Learned potentials made this structure. NEP89 quenched the two films, and PET-MAD relaxed them, and then, with every mass set to 25 u, melted the middle of the stack at 5000 K, held it at 3200 K for 4.5 ps, cooled it to 1400 K in 9 ps and then to 100 K, and relaxed it. r²SCAN in our DFT code at 500 eV (PAW, Γ point, dipole correction) then relaxed it for up to 12 steps, towards 0.12 eV/Å. Atoms tagged 0 stayed where the potentials put them, and those tagged 2 moved as one body. The undoped stacks' and crystalline oxides' values were calculated beforehand in our DFT code, with the same PAW files. A threshold shift is the vacuum step of a blank, which is the same stack with a layer of HfO₂, less this stack's. The learned potential is poor for open 4f shells, so it melted Y in place of Sm, and only the DFT relaxation tells the two apart. There Sm is trivalent, with its 4f electrons held in the core, so their levels are left out of the gap.", "check_against_measurements": "This method missed its check: for six elements, differences between mean shifts were 0.32 V off, where 0.25 was allowed and predicting no change gives 0.44. That supports a large change's direction, and not its size. The other quantities are unchecked. No measured shift was compared for Rb. No measured shift was compared for Sm.", "limits": "There is no silicon channel, gate metal or fixed charge, and the layer was put at the interface by hand. The potentials have no explicit long-range electrostatics. PET-MAD's energies favour large dipoles more than r²SCAN's do, so it probably exaggerates differences between layers. The slab's free faces can set its gap. The melt's height is fixed by an assumed volume for each oxide, which the added thickness mostly repeats.", "note": "This is one small glass. Its step scatters from glass to glass by 0.6 to 1.2 V, depending on the layer, so only the mean of many is a prediction. A state's shares are as our DFT code divides it among the atoms, and another division would give other shares.", "caution": "Some of these results are doubtful; see the notes after them.", "zero_of_the_shifts": "The blank only adds HfO₂ to HfO₂, which should shift nothing, yet its vacuum step lies 0.26 ± 0.05 V from that of the stack with no layer, for an unknown cause. So the zero of these shifts is unsure by about that much, and those from the blank were mostly more negative than the measured ones.", "threshold_shift_of_all_cells_V": {"mean": -0.799, "standard_error": 0.088, "cells": 126, "mean_from_the_stack_with_no_layer": -0.53}, "r2SCAN": {"vacuum_step_hafnia_less_silica_eV": 1.746, "slab_gap_eV": 3.409, "highest_filled_state_shares": {"Si": 0.02, "O": 0.95, "Hf": 0.02, "Sm": 0.02, "Rb": 0.0}, "lowest_empty_state_shares": {"Si": 0.28, "O": 0.69, "Hf": 0.0, "Sm": 0.01, "Rb": 0.02}, "threshold_shift_V": -2.143, "largest_force_left_eV_per_angstrom": 0.061, "dopants": {"Rb": {"effective_coordination_number": 6.12, "oxygen_bond_angstrom": 2.94, "share_of_its_oxygens_on_Si": 0.8, "share_of_its_oxygens_on_Hf": 0.33}, "Sm": {"effective_coordination_number": 5.63, "oxygen_bond_angstrom": 2.321, "share_of_its_oxygens_on_Si": 0.53, "share_of_its_oxygens_on_Hf": 0.7}}, "Si_O_Si_bridges": 39, "oxygens_on_one_Si": 18, "O_O_bonds": 0}, "structure_from_the_learned_potentials": {"cell_angstrom": [10.5, 10.5, 30.0], "elements": "Si O O Si Si Si Si O O Si Si O Si O O O O O O Si O O Si O O O O Si O Si O Si O O O O O O Si O O O Si O Si O Si Si O Si O Si Si O O Si O O O O O O O Si O Si O O O O O O O O O O Hf O O O O O O Hf Hf O Hf Hf Hf Hf O Hf O O Hf Hf Hf O O O O O O Hf Hf O O O O O O O Hf O O Hf O O O O O Hf O Hf O O O O O O O Hf O Hf O Hf Hf O O O Hf O Hf Hf Sm O Sm Sm Sm O Sm O Rb O O O Rb O Sm O O O", "tags": "111001111100101010001101100110101000101010111000011100101001101101110101111211211211111112111211211121221121112122111221211122121221121121112211111111111111111111", "positions_angstrom": [[6.561, 0.313, 16.769], [5.087, 7.396, 13.922], [6.308, 8.811, 11.244], [3.596, 3.694, 6.503], [5.059, 10.08, 8.323], [0.199, 5.061, 12.833], [3.518, 6.927, 14.099], [9.997, 9.084, 13.628], [6.128, 3.973, 16.37], [2.283, 8.78, 12.315], [6.963, 6.134, 8.09], [6.933, 4.547, 8.381], [10.077, 7.963, 12.474], [4.485, 0.013, 5.113], [6.827, 6.432, 12.209], [4.47, 0.942, 7.627], [3.068, 0.614, 14.5], [0.477, 1.61, 7.77], [4.698, 9.013, 7.175], [1.615, 8.083, 6.962], [3.429, 6.485, 15.672], [10.159, 5.734, 9.246], [4.222, 6.594, 6.456], [10.291, 6.566, 13.283], [9.993, 3.181, 10.506], [10.227, 4.294, 7.112], [6.672, 10.283, 8.49], [4.816, 9.426, 11.254], [4.717, 0.179, 12.234], [5.058, 1.201, 6.11], [6.29, 1.748, 19.976], [3.952, 9.093, 5.711], [10.244, 0.085, 9.611], [4.401, 7.62, 5.175], [2.312, 8.982, 5.753], [0.42, 6.954, 6.89], [0.927, 4.262, 13.983], [8.428, 6.353, 7.388], [4.141, 2.394, 8.942], [5.656, 6.439, 7.198], [0.96, 8.158, 11.612], [4.059, 3.789, 8.051], [3.496, 1.046, 13.016], [2.935, 1.762, 9.641], [7.106, 3.179, 9.315], [4.502, 2.638, 5.659], [7.608, 0.792, 7.591], [0.862, 3.185, 7.587], [8.03, 2.126, 8.462], [7.274, 7.501, 11.083], [3.654, 8.31, 11.515], [0.319, 4.477, 10.059], [9.959, 5.845, 7.629], [2.048, 3.235, 6.487], [8.809, 7.92, 11.423], [10.395, 0.1, 8.024], [6.964, 6.932, 9.546], [1.39, 3.783, 9.014], [3.802, 5.15, 5.855], [4.408, 9.833, 9.717], [7.765, 2.581, 13.364], [8.996, 0.065, 7.162], [3.195, 5.81, 13.017], [6.264, 6.264, 13.75], [0.916, 9.347, 7.763], [8.765, 2.949, 11.96], [5.627, 2.46, 9.505], [5.527, 1.432, 17.33], [6.688, 1.162, 6.275], [4.691, 2.238, 13.633], [2.917, 7.122, 7.371], [2.195, 10.38, 12.192], [3.179, 0.095, 20.594], [4.441, 3.378, 18.416], [10.419, 0.574, 15.472], [6.698, 0.242, 24.887], [9.49, 7.997, 19.08], [2.585, 2.267, 12.347], [8.628, 6.019, 23.247], [6.81, 4.913, 19.334], [3.862, 5.463, 20.301], [9.892, 3.978, 22.506], [2.85, 0.572, 17.962], [0.037, 9.107, 15.931], [2.221, 6.68, 19.845], [9.013, 7.472, 21.1], [4.325, 1.338, 19.078], [5.729, 6.441, 19.902], [0.135, 2.371, 21.533], [5.226, 5.819, 23.757], [3.231, 7.725, 21.281], [5.551, 2.298, 21.98], [7.517, 7.734, 18.59], [3.538, 9.41, 23.715], [6.77, 10.054, 20.032], [10.256, 5.946, 21.945], [7.564, 7.597, 22.541], [3.96, 2.472, 20.788], [7.567, 3.288, 10.839], [5.717, 4.751, 13.842], [6.61, 4.82, 24.731], [1.022, 5.091, 11.382], [0.33, 7.52, 23.011], [5.458, 9.861, 23.697], [1.756, 9.938, 19.251], [6.404, 8.276, 20.919], [7.372, 2.685, 22.797], [6.177, 6.04, 21.973], [4.849, 6.591, 18.007], [2.105, 5.317, 18.161], [1.95, 2.482, 22.632], [0.09, 6.061, 19.794], [2.702, 0.554, 22.46], [6.024, 7.89, 23.867], [0.588, 0.623, 20.4], [9.449, 1.175, 18.588], [9.406, 2.635, 19.985], [6.343, 0.274, 22.08], [4.584, 4.106, 22.734], [1.933, 9.24, 16.246], [3.471, 6.55, 24.259], [2.942, 4.064, 21.585], [2.621, 8.172, 18.64], [7.536, 7.873, 16.508], [8.506, 9.276, 23.158], [9.85, 0.81, 22.602], [5.147, 9.926, 18.984], [8.863, 2.406, 24.836], [2.534, 8.204, 13.814], [1.799, 5.645, 22.225], [4.418, 1.296, 23.284], [6.586, 3.294, 18.2], [2.969, 3.471, 15.962], [8.14, 0.935, 23.718], [9.588, 7.437, 17.024], [10.144, 9.367, 21.876], [8.264, 4.062, 23.932], [9.628, 1.548, 12.237], [0.743, 8.426, 20.298], [8.84, 9.841, 20.123], [2.421, 7.678, 23.015], [1.417, 9.609, 22.763], [3.778, 4.833, 17.203], [6.217, 2.897, 14.592], [0.262, 4.066, 18.653], [10.419, 9.719, 18.041], [3.058, 3.852, 13.801], [3.883, 8.432, 16.94], [1.94, 1.318, 16.121], [7.306, 6.596, 14.968], [8.79, 0.512, 14.061], [7.04, 1.077, 15.394], [9.182, 4.586, 15.548], [9.244, 4.399, 12.571], [1.372, 3.595, 20.353], [8.425, 2.747, 17.661], [3.674, 5.803, 10.343], [7.662, 0.139, 17.99], [0.966, 1.327, 10.895], [5.95, 9.296, 16.463], [8.42, 9.316, 15.621], [0.519, 2.099, 17.774]]}, "structure_after_r2SCAN": {"cell_angstrom": [10.5, 10.5, 30.0], "elements": "Si O O Si Si Si Si O O Si Si O Si O O O O O O Si O O Si O O O O Si O Si O Si O O O O O O Si O O O Si O Si O Si Si O Si O Si Si O O Si O O O O O O O Si O Si O O O O O O O O O O Hf O O O O O O Hf Hf O Hf Hf Hf Hf O Hf O O Hf Hf Hf O O O O O O Hf Hf O O O O O O O Hf O O Hf O O O O O Hf O Hf O O O O O O O Hf O Hf O Hf Hf O O O Hf O Hf Hf Sm O Sm Sm Sm O Sm O Rb O O O Rb O Sm O O O", "tags": "111001111100101010001101100110101000101010111000011100101001101101110101111211211211111112111211211121221121112122111221211122121221121121112211111111111111111111", "positions_angstrom": [[6.115, 0.388, 16.677], [4.834, 7.411, 13.882], [6.197, 8.811, 11.247], [3.596, 3.694, 6.503], [5.059, 10.08, 8.323], [0.077, 5.07, 12.772], [3.251, 6.984, 14.07], [9.769, 9.078, 13.587], [5.797, 4.047, 16.337], [2.139, 8.83, 12.274], [6.963, 6.134, 8.09], [6.933, 4.547, 8.381], [9.952, 7.96, 12.462], [4.485, 0.013, 5.113], [6.58, 6.416, 12.158], [4.47, 0.942, 7.627], [2.864, 0.644, 14.482], [0.477, 1.61, 7.77], [4.698, 9.013, 7.175], [1.615, 8.083, 6.962], [3.097, 6.462, 15.6], [10.211, 5.808, 9.223], [4.222, 6.594, 6.456], [10.252, 6.578, 13.271], [9.821, 3.272, 10.337], [10.227, 4.294, 7.112], [6.672, 10.283, 8.49], [4.7, 9.433, 11.257], [4.61, 0.179, 12.247], [5.058, 1.201, 6.11], [5.728, 1.733, 19.897], [3.952, 9.093, 5.711], [10.168, 0.051, 9.59], [4.401, 7.62, 5.175], [2.312, 8.982, 5.753], [0.42, 6.954, 6.89], [0.666, 4.134, 13.895], [8.428, 6.353, 7.388], [4.131, 2.379, 8.922], [5.656, 6.439, 7.198], [0.807, 8.216, 11.577], [4.059, 3.789, 8.051], [3.378, 1.062, 13.023], [2.912, 1.753, 9.591], [7.084, 3.175, 9.292], [4.502, 2.638, 5.659], [7.608, 0.792, 7.591], [0.862, 3.185, 7.587], [8.03, 2.126, 8.462], [7.137, 7.482, 11.082], [3.506, 8.346, 11.464], [0.267, 4.496, 10.014], [9.959, 5.845, 7.629], [2.048, 3.235, 6.487], [8.676, 7.838, 11.426], [10.395, 0.1, 8.024], [6.897, 6.936, 9.529], [1.39, 3.783, 9.014], [3.802, 5.15, 5.855], [4.377, 9.848, 9.701], [7.606, 2.785, 13.399], [8.996, 0.065, 7.162], [2.873, 5.929, 12.945], [5.976, 6.258, 13.689], [0.916, 9.347, 7.763], [8.556, 3.071, 11.987], [5.626, 2.412, 9.433], [5.051, 1.49, 17.213], [6.688, 1.162, 6.275], [4.564, 2.215, 13.668], [2.917, 7.122, 7.371], [2.086, 10.424, 12.142], [2.636, 0.108, 20.538], [3.992, 3.428, 18.349], [9.924, 0.591, 15.429], [6.088, 0.244, 24.824], [8.944, 8.015, 19.035], [2.534, 2.296, 12.296], [8.018, 6.021, 23.184], [6.265, 4.985, 19.286], [3.234, 5.435, 20.201], [9.282, 3.98, 22.443], [2.389, 0.49, 17.877], [-0.45, 9.122, 15.929], [1.597, 6.71, 19.778], [8.412, 7.5, 21.042], [3.82, 1.396, 18.971], [5.071, 6.425, 19.923], [-0.475, 2.383, 21.492], [4.616, 5.821, 23.694], [2.663, 7.697, 21.226], [4.938, 2.302, 21.922], [7.0, 7.961, 18.473], [2.928, 9.412, 23.652], [6.217, 10.023, 19.936], [9.646, 5.95, 21.894], [6.955, 7.599, 22.478], [3.37, 2.498, 20.69], [7.393, 3.329, 10.846], [5.364, 4.769, 13.745], [6.0, 4.822, 24.668], [0.958, 5.046, 11.361], [-0.28, 7.522, 22.948], [4.848, 9.863, 23.634], [1.214, 9.983, 19.224], [5.795, 8.263, 20.831], [6.762, 2.687, 22.734], [5.576, 6.022, 21.916], [4.296, 6.661, 18.008], [1.507, 5.379, 18.082], [1.34, 2.484, 22.569], [-0.508, 6.121, 19.737], [2.092, 0.556, 22.397], [5.414, 7.891, 23.804], [0.013, 0.668, 20.331], [8.946, 1.148, 18.592], [8.75, 2.603, 19.975], [5.734, 0.276, 22.017], [3.974, 4.108, 22.671], [1.434, 9.284, 16.103], [2.862, 6.552, 24.196], [2.314, 4.054, 21.526], [2.005, 8.201, 18.585], [7.075, 7.901, 16.406], [7.897, 9.278, 23.095], [9.241, 0.812, 22.539], [4.618, 9.939, 18.828], [8.253, 2.408, 24.774], [2.367, 8.322, 13.791], [1.189, 5.647, 22.162], [3.808, 1.298, 23.22], [6.141, 3.345, 18.17], [2.535, 3.537, 15.983], [7.53, 0.936, 23.655], [9.081, 7.421, 16.974], [9.536, 9.369, 21.842], [7.654, 4.063, 23.869], [9.416, 1.686, 12.175], [0.174, 8.477, 20.258], [8.284, 9.883, 20.073], [1.812, 7.68, 22.952], [0.807, 9.611, 22.7], [3.228, 4.935, 17.248], [6.021, 2.983, 14.623], [-0.452, 4.084, 18.54], [9.895, 9.708, 17.992], [2.917, 3.92, 13.824], [3.438, 8.644, 16.964], [1.488, 1.37, 16.019], [7.017, 6.531, 14.899], [8.394, 0.486, 13.896], [6.721, 1.147, 15.354], [8.984, 4.737, 15.449], [9.079, 4.559, 12.41], [0.72, 3.641, 20.31], [8.024, 2.884, 17.626], [3.658, 5.79, 10.394], [7.18, 0.228, 17.913], [0.851, 1.439, 10.865], [5.558, 9.384, 16.307], [7.982, 9.258, 15.435], [0.054, 2.015, 17.817]]}, "notes_on_the_results": {"known_limit": "Where our DFT code holds a lanthanide's 4f shell in the core, it uses pslibrary's PAW files with an added f projector. That projector was set by agreement with VASP, so a repeat in VASP isn't wholly independent. "}, "run_times": ["melt and quench of 2 cells with the learned potential PET-MAD, 64 runs (162 atoms): 2,104 to 6,999 s each on 4 vCPUs (AMD EPYC, Intel Xeon).", "r²SCAN relaxation in our DFT code, 127 runs (162 atoms): 196 to 1,359 s each on 16 vCPUs (AMD EPYC, Intel Xeon).", "HSE06 single point in our DFT code, 4 runs (162 atoms): 490 to 1,117 s each on 16 vCPUs (AMD EPYC, Intel Xeon)."]}